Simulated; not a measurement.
{"formula": "Hg2Mo5O16", "space_group": "P2/c", "property": "orbital make-up of the electronic states", "method": {"name": "r²SCAN, with Löwdin's projections of the states", "program": "our DFT code", "known_error": "In our tests on 61 crystals, our DFT code and VASP agreed within 0.05 eV on a centre and 1 point on a share nine times in ten, but another choice of orbitals often changes a share by 10 to 60% of itself, and typically moves a centre by 0.1 eV, or by 0.3 for an early metal's d and 0.7 for a metal's p."}, "notes": ["Our DFT code projects the states on free atoms' orbitals, made orthogonal by Löwdin's method, and our own script averages over energy, so counts and shares are approximate.", "A shell's centre is the mean energy of the middle 80% of its filled states, over all its element's atoms, and its marks are the means around their 10% and 90% points. Its count includes its share of the bonds, so a formally empty shell has one too.", "What a shell has below the lowest energy that is counted, as in the 2s bands of N, O and F, is left out, so its count can be short.", "Energies are from the valence-band top, and states are counted down to −12 eV, or −17 for Hg 5d. A shell may have gaps between its marks, so its centre is a mean and needn't be a level. Weight in a distant band can pull a mark far out, and the centre too.", "The shares of the highest filled and the lowest empty state are means over any states that are degenerate with them. Those within 0.3 eV can differ, since a flatter band nearby can outweigh that state.", "These states are calculated without spin–orbit coupling, which would split Hg 5d.", "The remaining notes are on the crystal's structure and ground state.", "The gap in r²SCAN is typically 20 to 30% too narrow, by our tests."], "caution": "Some of these results are doubtful; see the notes after them.", "values": {"filled_shells": {"Hg 5d": {"electrons_per_atom": 9.9, "centre_eV": -4.68, "lower_mark_eV": -6.0, "upper_mark_eV": -3.1}, "Mo 4d": {"electrons_per_atom": 3.4, "centre_eV": -4.42, "lower_mark_eV": -6.0, "upper_mark_eV": -2.8}, "O 2p": {"electrons_per_atom": 4.7, "centre_eV": -2.87, "lower_mark_eV": -5.5, "upper_mark_eV": -1.1}}, "shares_within_0.3_eV_of_the_valence_band_top_percent": {"O 2p": 36, "Mo 4d": 5, "Hg 5d": 3, "the rest": 56}, "shares_within_0.3_eV_of_the_conduction_band_bottom_percent": {"Mo 4d": 58, "O 2p": 28, "the rest": 13}, "shares_of_the_highest_filled_state_percent": {"O 2p": 39, "Mo 4d": 3, "Hg 5d": 3, "the rest": 55}, "shares_of_the_lowest_empty_state_percent": {"Mo 4d": 54, "O 2p": 21, "Hg 5d": 1, "the rest": 24}}, "structure": {"cell": {"a": 9.245, "b": 5.502, "c": 14.266, "beta": 109.88}, "sites": [["Hg", "4g", 0.4089, 0.2246, 0.2998], ["Mo", "2e", 0, 0.1325, 0.25], ["Mo", "4g", 0.1325, 0.3228, 0.5888], ["Mo", "4g", 0.2329, 0.2239, 0.9298], ["O", "4g", 0.0139, 0.176, 0.6557], ["O", "4g", 0.062, 0.3252, 0.1767], ["O", "4g", 0.1217, 0.3992, 1.0017], ["O", "4g", 0.1557, 0.0945, 0.513], ["O", "4g", 0.2105, 0.0403, 0.3344], ["O", "4g", 0.2756, 0.4588, 0.8655], ["O", "4g", 0.3096, 0.3516, 0.6762], ["O", "4g", 0.4052, 0.1698, 0.0209]], "relaxed_in": "r²SCAN", "starting_structure": "a calculated one from the Materials Project"}, "ground_state": {"method": "r²SCAN", "program": "our DFT code", "energy_above_hull_meV_per_atom": 19, "magnetic_order": "none"}, "notes_on_the_results": {"notes": ["The rest of the states lies in shells that aren't named, such as most elements' outer s, or in no orbital, as between the atoms. At the valence-band top it is so large that the named shells are a poor description. Most metals' empty p shells aren't projected on, so their neighbours' counts and shares take in part of that weight."]}, "run_times": {"this_property": ["Our DFT code, r²SCAN single point with density of states (46 atoms, 45 k-points, 350-point k-mesh for the density of states): 3.1 min on 16 vCPUs (AMD EPYC)."]}}